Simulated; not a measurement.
{"material": "amorphous Zn₀.₆Ti₀.₄O₁.₄ on GaN", "family": "amorphous insulators on GaN and silicon carbide", "design": {"channel": "GaN", "host": "Zn", "guest": "Ti", "share": 0.4, "nitrogen": 0}, "what": "one cell of amorphous Zn₀.₆Ti₀.₄O₁.₄", "formula": "Ti20Zn30O70", "method": "Quenched from the melt with the learned potential PET-MAD, which also gave the vibrations, and relaxed with its cell in r²SCAN (our DFT code). The gap with vibrations is from one snapshot, so its difference from the gap at rest is noisy. A gap is at Γ. It passes over one filled level for every 20 anions, and up to as many empty ones that are spread over fewer than ten atoms. The optical permittivity is from r²SCAN in VASP.", "check_against_measurements": {"summary": "Barriers for holes were compared with 18 photoemission values from three groups, mostly of simple oxides on GaN. A change of insulator within one group's values was 0.63 eV off, against 1.03 eV for predicting no change, but among the metal oxides alone it was hardly better than predicting no change. Barriers for electrons failed the same check (1.6 eV off, no better than no change), and oxynitrides, the interface's own dipole and the other properties are unchecked.", "properties": {"barrier for holes": {"bar": "missed, with an error in a change of 0.63 eV, where 0.5 was allowed and predicting no change gives 1.03", "least_change_taken_as_resolved": "0.65 eV"}}, "failed": {"barrier for electrons": "an error in a change of 1.63 eV, against a bar of 0.50 and 1.60 for predicting no change"}}, "known_limit": "Against 12 measured cases on GaN and SiC, ten of this method's conduction edges were within about 0.8 eV, as often high as low. MgO's was about 3 eV too low, and that of an oxide of Al and Ti 1.5 eV too high. So a change in the barrier for electrons between insulators was no better than predicting none.", "caveats": ["By our own rule, a cell is partly crystallised if its cations' strongest Bragg peak is over half a perfect crystal's. Glassy ones have 0.15 to 0.4 of it, and some lie between.", "The hybrid's gaps of these glasses can miss those of real films by about 2 eV either way. Silica's is 9.9 eV against a measured 8.9 (Afanas'ev and Stesmans, 2000), and MgO's barriers on GaN are 2.3 eV for holes and 0.1 for electrons, against a measured 1.2 and 2.8 (Supardan and colleagues, 2019)."], "quench_ps": 15.0, "partly_crystallised": false, "density_g_cm3": 4.628, "optical_permittivity_zz": 4.556, "gap_ev": {"r2scan": 2.978, "hse06": 4.284, "dielectric_dependent_pbe0": 4.746, "dielectric_dependent_pbe0_with_vibrations": 4.526}, "cations": {"Ti": {"anions_around": 5.55, "median_bond_angstrom": 1.944}, "Zn": {"anions_around": 4.167, "median_bond_angstrom": 1.983}}, "largest_force_left_ev_angstrom": 0.059, "structure_from_learned_potential": {"lattice_angstrom": [[11.445, 0.0, 0.0], [0.0, 11.445, 0.0], [0.0, 0.0, 11.445]], "sites_fractional": [["O", 0.243, 0.3672, 0.3389], ["O", 0.5347, 0.0182, 0.5247], ["Zn", 0.3978, 0.8289, 0.3357], ["O", 0.5745, 0.5415, 0.6664], ["O", 0.0863, 0.2337, 0.1741], ["Zn", 0.6966, 0.658, 0.6942], ["Ti", 0.0714, 0.8839, 0.6522], ["O", 0.1144, 0.5481, 0.3436], ["O", 0.0761, 0.1817, 0.4762], ["Zn", 0.1314, 0.1396, 0.6363], ["O", 0.6015, 0.81, 0.0923], ["O", 0.944, 0.6363, 0.972], ["Zn", 0.909, 0.3104, 0.0358], ["O", 0.9904, 0.4114, 0.4938], ["Ti", 0.5405, 0.9775, 0.0535], ["O", 0.2334, 0.5628, 0.9347], ["Ti", 0.4591, 0.2664, 0.9837], ["O", 0.4404, 0.4928, 0.3726], ["O", 0.6982, 0.5657, 0.9838], ["Ti", 0.268, 0.9119, 0.103], ["Ti", 0.1798, 0.1694, 0.0652], ["Zn", 0.1621, 0.0103, 0.3232], ["Ti", 0.9669, 0.5929, 0.3711], ["Zn", 0.9028, 0.7809, 0.8991], ["Ti", 0.8826, 0.9786, 0.4301], ["O", 0.3729, 0.1455, 0.61], ["O", 0.1971, 0.8739, 0.8061], ["O", 0.2555, 0.5269, 0.535], ["Ti", 0.6846, 0.8649, 0.2336], ["O", 0.8326, 0.1086, 0.4992], ["Zn", 0.0057, 0.3587, 0.7372], ["O", 0.9619, 0.9034, 0.538], ["O", 0.2813, 0.5492, 0.1863], ["Zn", 0.1602, 0.3464, 0.4845], ["O", 0.5653, 0.7758, 0.345], ["Ti", 0.9367, 0.2583, 0.4816], ["Zn", 0.4017, 0.0731, 0.2684], ["O", 0.0018, 0.0456, 0.7252], ["O", 0.5001, 0.6912, 0.851], ["O", 0.5322, 0.1466, 0.0664], ["Zn", 0.4741, 0.7862, 0.713], ["Zn", 0.839, 0.1171, 0.6779], ["Zn", 0.9833, 0.6421, 0.668], ["Zn", 0.8476, 0.4811, 0.5696], ["O", 0.8232, 0.8811, 0.1555], ["Zn", 0.6177, 0.8706, 0.4975], ["O", 0.8296, 0.5613, 0.7195], ["O", 0.2007, 0.9832, 0.6022], ["O", 0.5444, 0.3928, 0.9281], ["O", 0.641, 0.5107, 0.2392], ["Zn", 0.4951, 0.5037, 0.8073], ["O", 0.4922, 0.5971, 0.0613], ["Zn", 0.6026, 0.4084, 0.5815], ["Ti", 0.3079, 0.988, 0.8361], ["Zn", 0.5797, 0.1687, 0.4382], ["O", 0.1673, 0.318, 0.6596], ["O", 0.4019, 0.9647, 0.9694], ["O", 0.8712, 0.5002, 0.2816], ["O", 0.7369, 0.3611, 0.1093], ["O", 0.252, 0.0803, 0.1819], ["Zn", 0.9299, 0.5863, 0.134], ["Ti", 0.2822, 0.5335, 0.35], ["O", 0.9424, 0.9431, 0.9429], ["Zn", 0.1174, 0.3999, 0.2231], ["O", 0.6249, 0.005, 0.2083], ["O", 0.8357, 0.1552, 0.0977], ["O", 0.2995, 0.6487, 0.7128], ["O", 0.7304, 0.7668, 0.8715], ["O", 0.0849, 0.5238, 0.7458], ["O", 0.1524, 0.8728, 0.201], ["Zn", 0.6764, 0.193, 0.157], ["O", 0.3094, 0.6953, 0.3864], ["O", 0.9543, 0.7062, 0.2583], ["O", 0.6584, 0.9838, 0.9522], ["Zn", 0.8112, 0.0034, 0.0315], ["Ti", 0.538, 0.1246, 0.6864], ["O", 0.5879, 0.2465, 0.5985], ["O", 0.312, 0.973, 0.3978], ["Ti", 0.7455, 0.3924, 0.3087], ["O", 0.4285, 0.9624, 0.7313], ["O", 0.4097, 0.9188, 0.1882], ["O", 0.9347, 0.3909, 0.8873], ["O", 0.6545, 0.2572, 0.3123], ["Zn", 0.3205, 0.2496, 0.7423], ["Ti", 0.2378, 0.4952, 0.6943], ["Ti", 0.3596, 0.9961, 0.5551], ["O", 0.4332, 0.1957, 0.3628], ["Zn", 0.2303, 0.7176, 0.8571], ["Ti", 0.6097, 0.6996, 0.9687], ["Ti", 0.6079, 0.4548, 0.0853], ["Ti", 0.2793, 0.7008, 0.5503], ["O", 0.0215, 0.4441, 0.096], ["O", 0.6373, 0.8077, 0.6525], ["O", 0.4717, 0.1872, 0.8246], ["Zn", 0.8314, 0.5254, 0.8858], ["Ti", 0.3319, 0.6105, 0.0546], ["O", 0.891, 0.2744, 0.6459], ["O", 0.0405, 0.1746, 0.955], ["Zn", 0.985, 0.8573, 0.2015], ["O", 0.2205, 0.1158, 0.8005], ["O", 0.2977, 0.2587, 0.0048], ["O", 0.989, 0.0106, 0.3071], ["O", 0.988, 0.7886, 0.7511], ["O", 0.7537, 0.8934, 0.3888], ["Ti", 0.0547, 0.0392, 0.8835], ["Zn", 0.4281, 0.3406, 0.2906], ["O", 0.3915, 0.8167, 0.5649], ["O", 0.2901, 0.7645, 0.033], ["O", 0.4808, 0.3577, 0.1299], ["Zn", 0.0669, 0.5081, 0.9412], ["O", 0.7249, 0.429, 0.465], ["O", 0.6871, 0.062, 0.7229], ["Zn", 0.9429, 0.16, 0.2283], ["Zn", 0.5461, 0.6118, 0.3288], ["Zn", 0.6848, 0.9099, 0.7915], ["O", 0.3548, 0.4146, 0.7631], ["O", 0.137, 0.756, 0.5708], ["O", 0.9127, 0.6373, 0.5131], ["O", 0.1828, 0.0067, 0.9904], ["O", 0.8805, 0.2769, 0.3317]]}, "structure_after_r2scan": {"lattice_angstrom": [[10.971, 0.087, -0.074], [0.087, 11.507, 0.022], [-0.074, 0.022, 11.48]], "sites_fractional": [["O", 0.2261, 0.374, 0.3557], ["O", 0.5265, 0.0225, 0.5259], ["Zn", 0.3927, 0.813, 0.332], ["O", 0.6039, 0.5134, 0.6345], ["O", 0.1268, 0.1658, 0.225], ["Zn", 0.67, 0.6594, 0.7139], ["Ti", 0.0742, 0.8805, 0.6396], ["O", 0.159, 0.5857, 0.4206], ["O", 0.992, 0.1586, 0.4888], ["Zn", 0.103, 0.1376, 0.6256], ["O", 0.6011, 0.824, 0.0888], ["O", 0.9716, 0.6276, 0.9913], ["Zn", 0.9227, 0.2975, 0.0358], ["O", 0.0028, 0.4152, 0.4611], ["Ti", 0.5455, 0.9834, 0.0387], ["O", 0.2514, 0.5497, 0.9356], ["Ti", 0.4567, 0.2726, 0.9711], ["O", 0.4595, 0.4612, 0.3758], ["O", 0.7106, 0.5766, 0.9854], ["Ti", 0.2648, 0.8901, 0.0932], ["Ti", 0.2014, 0.1452, 0.0766], ["Zn", 0.1618, 0.0164, 0.3209], ["Ti", 0.9824, 0.5823, 0.4], ["Zn", 0.928, 0.7736, 0.9119], ["Ti", 0.8758, 0.0199, 0.4596], ["O", 0.3509, 0.1398, 0.6036], ["O", 0.1697, 0.9286, 0.7784], ["O", 0.2932, 0.5206, 0.5903], ["Ti", 0.6748, 0.8747, 0.2418], ["O", 0.7697, 0.1474, 0.4936], ["Zn", 0.0078, 0.3569, 0.7408], ["O", 0.9236, 0.9333, 0.5836], ["O", 0.2761, 0.5539, 0.1848], ["Zn", 0.175, 0.4019, 0.5197], ["O", 0.5802, 0.7757, 0.344], ["Ti", 0.8988, 0.2898, 0.4725], ["Zn", 0.424, 0.074, 0.2794], ["O", 0.9676, 0.1159, 0.7489], ["O", 0.5334, 0.7008, 0.8316], ["O", 0.5385, 0.1567, 0.0472], ["Zn", 0.4538, 0.793, 0.7104], ["Zn", 0.8093, 0.1646, 0.6804], ["Zn", 0.9729, 0.6304, 0.6761], ["Zn", 0.7836, 0.4801, 0.5983], ["O", 0.8207, 0.8818, 0.1667], ["Zn", 0.6276, 0.8778, 0.5025], ["O", 0.82, 0.5722, 0.7413], ["O", 0.1713, 0.992, 0.5608], ["O", 0.5745, 0.3773, 0.9143], ["O", 0.6368, 0.515, 0.2245], ["Zn", 0.5402, 0.4144, 0.7526], ["O", 0.4904, 0.607, 0.043], ["Zn", 0.5564, 0.4045, 0.5087], ["Ti", 0.3167, 0.0234, 0.836], ["Zn", 0.6089, 0.163, 0.4264], ["O", 0.1424, 0.2998, 0.6455], ["O", 0.4154, 0.9372, 0.9541], ["O", 0.8783, 0.5107, 0.2876], ["O", 0.7502, 0.3701, 0.0994], ["O", 0.3292, 0.0421, 0.1451], ["Zn", 0.9599, 0.5799, 0.1512], ["Ti", 0.2919, 0.5176, 0.3372], ["O", 0.9592, 0.9405, 0.9332], ["Zn", 0.0824, 0.3375, 0.2634], ["O", 0.5835, 0.005, 0.2126], ["O", 0.8416, 0.1435, 0.0956], ["O", 0.2936, 0.6867, 0.7281], ["O", 0.7513, 0.7843, 0.8848], ["O", 0.098, 0.5176, 0.7395], ["O", 0.1362, 0.9035, 0.1868], ["Zn", 0.6838, 0.2012, 0.1322], ["O", 0.3679, 0.661, 0.4007], ["O", 0.9925, 0.6926, 0.2799], ["O", 0.6703, 0.9942, 0.945], ["Zn", 0.8271, 0.9885, 0.0291], ["Ti", 0.5194, 0.1277, 0.6748], ["O", 0.5548, 0.2734, 0.6265], ["O", 0.3239, 0.965, 0.3778], ["Ti", 0.7561, 0.4005, 0.2777], ["O", 0.4112, 0.9609, 0.7183], ["O", 0.3623, 0.7799, 0.1676], ["O", 0.9582, 0.39, 0.8967], ["O", 0.6544, 0.2638, 0.2832], ["Zn", 0.2975, 0.26, 0.7228], ["Ti", 0.261, 0.5294, 0.7607], ["Ti", 0.3508, 0.989, 0.5459], ["O", 0.4466, 0.2018, 0.3728], ["Zn", 0.1796, 0.7652, 0.8356], ["Ti", 0.6224, 0.7136, 0.9635], ["Ti", 0.6109, 0.4658, 0.0635], ["Ti", 0.2715, 0.6777, 0.5407], ["O", 0.0355, 0.4149, 0.1208], ["O", 0.6354, 0.8136, 0.6536], ["O", 0.4405, 0.1609, 0.8261], ["Zn", 0.8537, 0.5277, 0.8997], ["Ti", 0.3292, 0.6375, 0.0601], ["O", 0.8632, 0.3227, 0.6388], ["O", 0.0512, 0.1705, 0.992], ["Zn", 0.9791, 0.8485, 0.2368], ["O", 0.2027, 0.1381, 0.8021], ["O", 0.2933, 0.2551, 0.0143], ["O", 0.9787, 0.9978, 0.3323], ["O", 0.0163, 0.768, 0.7597], ["O", 0.7488, 0.9321, 0.3907], ["Ti", 0.0549, 0.0581, 0.8755], ["Zn", 0.4762, 0.325, 0.2684], ["O", 0.3701, 0.8163, 0.5552], ["O", 0.2339, 0.7655, 0.9907], ["O", 0.4778, 0.37, 0.1079], ["Zn", 0.0961, 0.4831, 0.9751], ["O", 0.7362, 0.3988, 0.4453], ["O", 0.6736, 0.0711, 0.7187], ["Zn", 0.9452, 0.1327, 0.2293], ["Zn", 0.5444, 0.6104, 0.331], ["Zn", 0.6944, 0.916, 0.7845], ["O", 0.3642, 0.3999, 0.7848], ["O", 0.1247, 0.759, 0.5532], ["O", 0.8935, 0.6194, 0.5228], ["O", 0.2018, 0.0101, 0.9757], ["O", 0.8987, 0.2821, 0.3025]]}, "run_times": ["r²SCAN and HSE06 on the channel's crystal in our DFT code (4 atoms): 11 s on 16 vCPUs (Intel Xeon).", "melt, quench and vibrations of the glass with PET-MAD, 6 runs (120 atoms): 2,623 to 2,769 s each on 4 vCPUs (AMD EPYC).", "r²SCAN relaxation of the glass in our DFT code, 6 runs (120 atoms): 228 to 1,535 s each on 16 vCPUs (AMD EPYC, Intel Xeon).", "levels of the glass in our DFT code, once with HSE06 and twice with dielectric-dependent PBE0, 6 runs (120 atoms): 412 to 1,030 s each on 16 vCPUs (AMD EPYC, Intel Xeon).", "melt and quench of the insulator on the channel with PET-MAD, 10 runs (304 atoms): 596 to 3,582 s each on 16 vCPUs (AMD EPYC, Intel Xeon).", "r²SCAN relaxation of the stack in our DFT code, 10 runs (394 atoms): 591 to 1,697 s each on 16 vCPUs (Intel Xeon)."]}